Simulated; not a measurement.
{"formula": "Ba3PrInS6", "space_group": "R-3c", "property": "band gap", "method": {"name": "HSE06, without phonons or spin–orbit coupling", "program": "our DFT code", "known_error": "In our tests on six semiconductors with 4f electrons in the core, HSE06's gap was narrower than the measured one, mostly an edge of absorption, by 0.35 eV on average and by up to 0.6."}, "notes": ["Real 4f levels can lie within the gap, and absorb light below it.", "The gap with spin–orbit coupling isn't calculated, since our PAW files with 4f electrons in the core are only scalar-relativistic.", "Spin–orbit coupling, which is left out, may narrow this gap.", "Coordinates of k are in the reciprocal axes of the conventional cell.", "The remaining notes are on the crystal's structure and ground state.", "Pr is calculated as trivalent, with its 4f electrons held in the core, so their moment and levels are left out. Its PAW file is pslibrary's, regenerated with an added f projector that was set by agreement with VASP."], "values": {"band_gap_eV": 3.34, "gap_type": "indirect", "valence_top_at": "zone-boundary point k = (0.5, 0.5, 0)", "conduction_bottom_at": "Γ", "least_direct_gap_eV": 3.41, "least_direct_gap_at": "Γ", "band_gap_with_spin_orbit_eV": null}, "structure": {"cell": {"a": 12.134, "c": 14.076}, "sites": [["Ba", "18e", 0.3787, 0, 0.25], ["Pr", "6a", 0, 0, 0.25], ["In", "6b", 0, 0, 0], ["S", "36f", 0.0269, 0.1862, 0.387]], "relaxed_in": "r²SCAN+rVV10", "starting_structure": "a guess, made by putting other elements into another crystal's structure, and relaxing or resizing it with learned potentials"}, "ground_state": {"method": "r²SCAN+rVV10", "program": "our DFT code", "energy_above_hull_meV_per_atom": 0, "band_gap_eV": 2.78, "magnetic_order_without_4f_moments": "none"}, "run_times": {"this_property": ["Our DFT code, HSE06 single point with band energies (22 atoms, 3×3×3 k-mesh, bands at 3 k-points): 3.8 min on 16 vCPUs (Intel Xeon)."]}}